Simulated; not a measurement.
{"formula": "SrRuSi2", "space_group": "P2_1/m", "property": "Bader charges", "method": {"name": "r²SCAN, with Bader's analysis of the density", "program": "our DFT code", "known_error": "In our tests on over 100 crystals, our DFT code's and VASP's mean charges of an element differed by 0.01 e in the median, and by about 0.3 e at most, in perchlorates, where our DFT code's match a calculation with all the electrons."}, "notes": ["Sites are numbered by element in the order of the structure's list, and are given only where an element's atoms differ by 0.05 e or more.", "A Bader charge is not an oxidation state: in a salt it's usually smaller, and in an alloy it also counts how the atoms share the space.", "Our own script averages the atoms' charges, and gives any maximum of the density on a bond between two like atoms of a non-metal or metalloid to those atoms.", "Electrons between the atoms, as in an electride, count as an atom's unless the density has a maximum there."], "values": {"mean_charges_e": {"Sr": 1.33, "Ru": -1.13, "Si": -0.1}, "charges_of_unlike_sites_e": {"Si1": -0.64, "Si2": 0.44}, "mean_basin_volumes_Å3": {"Sr": 17.7, "Ru": 21.6, "Si": 18.9}}, "structure": {"cell": {"a": 4.632, "b": 4.045, "c": 8.441, "beta": 102.92}, "sites": [["Sr", "2e", 0.0818, 0.25, 0.1969], ["Ru", "2e", 0.3782, 0.25, 0.6113], ["Si", "2e", 0.4662, 0.25, 0.9082], ["Si", "2e", 0.8273, 0.25, 0.5066]], "relaxed_in": "r²SCAN", "starting_structure": "a calculated one from the Open Quantum Materials Database"}, "ground_state": {"method": "r²SCAN", "program": "our DFT code", "energy_above_hull_meV_per_atom": 18, "magnetic_order": "none"}, "run_times": {"this_property": ["Our DFT code, r²SCAN single point with Bader charges (8 atoms, 540 k-points): 10 s on 16 vCPUs (AMD EPYC)."]}}